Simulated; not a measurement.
{"formula": "HfTiO4", "space_group": "P2/c", "property": "point defect", "of": {"defect": "Hf vacancy"}, "method": {"name": "HSE06 supercell at one k-point, with the atoms held where r²SCAN left them after a search in PBEsol, and corrected for its size", "program": "VASP 6.6.1, with our DFT code for the band gap and the permittivities, and pydefect 0.10.1 for the correction", "known_error": "This sort of defect wasn't checked systematically, but donors' levels deeper than 0.1 eV were 0.3 eV from measured ones on average, and anion vacancies' 0.5 eV."}, "notes": ["Charges from +4 to −4 were calculated, in a supercell of 96 atoms whose images lie 10.3 Å apart. There, at one mean-value k-point, away from Γ, VASP relaxed 86 defect structures with PBEsol, and then, with r²SCAN, the best at each charge that the defect held. A relaxation stops, often at its first step in the second functional, once it is predicted to gain under 4 meV more in the first or 8 meV in the second, and that gain is counted. One that runs out of steps may have up to 50 meV left. The size correction (after Kumagai and Oba) uses a static permittivity of 19 to 44 by axis.", "The remaining notes are on the crystal's structure and ground state.", "In a wide-gap oxide of Ti, V, Nb, Ta, Mo or W, the gap in r²SCAN is typically 0 to 15% below the measured edge of absorption, by our tests."], "caution": "Some of these results are doubtful; see the notes after them.", "values": {"stable_charges": null, "transition_levels": null}, "structure": {"cell": {"a": 4.884, "b": 5.163, "c": 5.021, "beta": 97}, "sites": [["Hf", "2e", 0, 0.2369, 0.25], ["Ti", "2f", 0.5, 0.6971, 0.25], ["O", "4g", 0.2377, 0.0764, 0.5902], ["O", "4g", 0.2544, 0.4355, 0.9944]], "relaxed_in": "r²SCAN", "starting_structure": "a calculated one from the Alexandria database"}, "ground_state": {"method": "r²SCAN", "program": "our DFT code", "energy_above_hull_meV_per_atom": 17, "magnetic_order": "none"}, "notes_on_the_results": {"notes": ["VASP then ran HSE06 on ten of the defect's structures and on the perfect cell, with the atoms held. Those are the states that were stable in r²SCAN or might become so, and the hybrid hasn't tested any other charge. The valence-band top is the perfect cell's highest level, moved by r²SCAN's step from its k-point to the true top, and the gap of 4.8 eV is HSE06's by our DFT code. These values leave out spin–orbit coupling, which hardly changes the ground state's gap.", "Its levels in HSE06 aren't settled, since not every run finished soundly.", "Counting from the valence-band top, the study from r²SCAN's energies, in the same gap, has (+3/+1) at 1.05 eV; (+1/0) at 1.38 eV; (0/−1) at 1.44 eV; (−1/−4) at 1.57 eV. Not all of that study's levels are settled.", "These further numbers aren't settled. By HSE06's own states, at +3, +2, +1, 0, −1, −2, −3 and −4, (+3/+2) lies 1.01 eV above the valence-band top, (+2/+1) lies 1.12 eV above the valence-band top, the metastable (−3/−4) lies 1.35 eV above the valence-band top, (+1/−1) lies 1.51 eV above the valence-band top and (−1/−4) lies 1.68 eV above the valence-band top."]}, "run_times": {"this_property": ["Our DFT code, r²SCAN single point (12 atoms, 90 k-points): 10 s on 4 vCPUs (AMD EPYC).", "Our DFT code, HSE06 single point with band energies (12 atoms, 40 k-points, bands at 5 k-points): 46 s on 16 vCPUs (AMD EPYC).", "Our DFT code, r²SCAN single point with band energies (12 atoms, 160 k-points, bands at 4 k-points): 12 s on 4 vCPUs (AMD EPYC).", "Our DFT code, r²SCAN DFPT Γ-point phonons, permittivity and Born charges with their ground state (12 atoms, 90 k-points, further k-points of its own for the field's response): 23 s on 16 vCPUs (AMD EPYC).", "pydefect, finite-size charge corrections, 95 runs: 2 to 4 s each on 4 vCPUs, summing to 4.2 min.", "Its runs, timed or not, include those on the perfect crystal, and the semilocal search for the defect's structures."]}}